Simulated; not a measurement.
{"formula": "IrAu8", "space_group": "I4/mmm", "property": "relaxed structure and formation energy", "method": {"name": "r²SCAN", "program": "our DFT code", "known_error": "On alloys and other crystals with few anions or none in our tests, it missed measured formation enthalpies by 0.05 eV per atom and volumes by 1.5% on average. Its competing phases and elements may have used any of our builds. Put on one zero, their energies agreed within 0.13 meV per atom in nine of ten, but about one magnetic run in fifty ended in another state."}, "notes": ["A learned potential took the relaxation's first steps, and DFT finished it. No distortion of lower symmetry was looked for, except any that an order of spins or orbitals brings, so the crystal may be unstable against one.", "The values with spin–orbit coupling rest on a further run, with no atom moved. All the others leave it out. In our tests on six compounds, our DFT code and VASP differed by 0.01 eV per atom on average in the coupling's effect on the formation energy.", "The hull is built from a list of measured and predicted phases of these elements, in the same method. Most of those were relaxed by a learned potential and then loosely by DFT, which in a few left the potential's cell as it was.", "In our tests the cohesive energies of 22 transition metals missed by 0.4 eV per atom on average, and a compound carries its elements' errors in proportion.", "The states at the Fermi level are averaged over about 0.1 eV.", "A label such as Au1 counts that element's sites, in the structure's order.", "The formation energy is relative to fcc Ir and fcc Au.", "Our list of phases has no other structure of this formula, so none was compared."], "structure": {"cell": {"a": 8.685, "c": 4.083}, "sites": [["Ir", "2a", 0, 0, 0], ["Au", "8h", 0.336, 0.336, 0], ["Au", "8i", 0.3306, 0, 0]], "relaxed_in": "r²SCAN", "before_relaxation": {"source": "a guess, made by putting other elements into a known structure and scaling its cell", "space_group": "I4/mmm", "cell": {"a": 8.724, "c": 4.182}, "sites": [["Ir", "2a", 0, 0, 0], ["Au", "8h", 0.3309, 0.3309, 0], ["Au", "8i", 0.3361, 0, 0]]}}, "values": {"formation_energy_eV_per_atom": 0.162, "energy_above_hull_meV_per_atom": 162, "cohesive_energy_eV_per_atom": 3.67, "band_gap_eV": 0.0, "states_at_fermi_level_per_eV_per_atom": 0.53, "unenhanced_sommerfeld_coefficient_mJ_per_K2_per_mol_of_atoms": 1.26, "density_g_per_cm3": 19.06, "volume_Å3_per_atom": 17.11, "magnetic_order": "none", "formation_energy_with_spin_orbit_eV_per_atom": 0.149, "band_gap_with_spin_orbit_eV": 0.0, "states_at_fermi_level_with_spin_orbit_per_eV_per_atom": 0.55, "dimensions_of_bonding": 3, "is_polar": false, "nearest_neighbours_Å": {"Au–Au": 2.85, "Ir–Au": 2.87}, "neighbours": {"Ir": "12 Au at 2.87 Å [cuboctahedron]", "Au1": "10 Au at 2.85 to 2.94 Å and 2 Ir at 2.87 Å [cuboctahedron]", "Au2": "1 Ir at 2.87 Å and 11 Au at 2.88 to 2.94 Å [cuboctahedron]"}, "lowest_mixture_of_other_formulas": [{"formula": "Au", "share_of_atoms": 0.889}, {"formula": "Ir", "share_of_atoms": 0.111}], "energy_above_that_mixture_meV_per_atom": 162}, "notes_on_the_results": {"notes": ["No lower state came from starting with parallel or opposed spins. The first, coarse run had moments, which died in the relaxation."]}, "run_times": {"relaxation_and_ground_state": ["The learned potential PET-MAD, first guess at the structure, which DFT may not use (9 atoms): 10 s on 4 vCPUs (Intel Xeon).", "Our DFT code, r²SCAN single point, 7 runs: from 13 s (9 atoms, 81 k-points, spin-polarised) to 38 s (18 atoms, 96 k-points, spin-polarised, light settings) on 4 vCPUs (Intel Xeon), summing to 2.6 min.", "Our DFT code, r²SCAN single point, 2 runs (18 atoms, 96 k-points, spin-polarised, light settings): 11 to 16 s each on 16 vCPUs.", "Our DFT code, r²SCAN relaxation, 3 runs (9 atoms, 5 steps): from 7 s (648 k-points) to 13 s (320 k-points, spin-polarised) on 16 vCPUs (AMD EPYC), summing to 31 s.", "Our DFT code, r²SCAN single point with band energies (9 atoms, 320 k-points, bands at 150 k-points): 7 s on 16 vCPUs (AMD EPYC).", "Our DFT code, r²SCAN single point with density of states (9 atoms, 192 k-points, 1,536-point k-mesh for the density of states): 25 s on 4 vCPUs (Intel Xeon).", "Our DFT code, r²SCAN+SOC single point with density of states (9 atoms, 192 k-points, 1,536-point k-mesh for the density of states): 19 s on 16 vCPUs (AMD EPYC).", "Together these used 35 vCPU-minutes."]}}